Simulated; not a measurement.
{"material": "amorphous Zr₀.₇Y₀.₃O₁.₈₅ on 4H-SiC", "family": "amorphous insulators on GaN and silicon carbide", "design": {"channel": "4H-SiC", "host": "Zr", "guest": "Y", "share": 0.3, "nitrogen": 0}, "what": "one periodic stack of amorphous Zr₀.₇Y₀.₃O₁.₈₅ and 4H-SiC(0001), with two interfaces", "formula": "Y10Zr23C120H24O73Si120", "method": "Quenched from the melt with the learned potential PET-MAD, and partly relaxed in r²SCAN with the channel's inner planes held. The barriers use this stack's line-up, HSE06 edges for the channel, and dielectric-dependent PBE0 edges for the vibrating glass. The channel is two mirrored halves, whose backs are capped with hydrogen and face each other across a gap.", "check_against_measurements": {"summary": "Barriers for holes were compared with 18 photoemission values from three groups, mostly of simple oxides on GaN. A change of insulator within one group's values was 0.63 eV off, against 1.03 eV for predicting no change, but among the metal oxides alone it was hardly better than predicting no change. Barriers for electrons failed the same check (1.6 eV off, no better than no change), and oxynitrides, the interface's own dipole and the other properties are unchecked.", "properties": {"barrier for holes": {"bar": "missed, with an error in a change of 0.63 eV, where 0.5 was allowed and predicting no change gives 1.03", "least_change_taken_as_resolved": "0.65 eV"}}, "failed": {"barrier for electrons": "an error in a change of 1.63 eV, against a bar of 0.50 and 1.60 for predicting no change"}}, "caveats": ["The hybrid's gaps of these glasses can miss those of real films by about 2 eV either way. Silica's is 9.9 eV against a measured 8.9 (Afanas'ev and Stesmans, 2000), and MgO's barriers on GaN are 2.3 eV for holes and 0.1 for electrons, against a measured 1.2 and 2.8 (Supardan and colleagues, 2019)."], "caution": "Some of these results are doubtful; see the notes after them.", "quench_ps": 13.8, "barriers_ev": {"electrons": 0.262, "holes": 2.378}, "r2scan_gap_at_one_k_point_ev": 2.385, "largest_force_left_ev_angstrom": 0.028, "structure_from_learned_potential": {"lattice_angstrom": [[9.228, 5.328, 0.0], [-9.228, 5.328, 0.0], [0.0, 0.0, 44.427]], "sites_fractional": [["Si", 0.997, 0.4964, 0.6166], ["Si", 0.1621, 0.8284, 0.6182], ["Si", 0.9971, 0.9997, 0.6182], ["Si", 0.1696, 0.3373, 0.6185], ["Si", 0.3339, 0.6701, 0.6158], ["Si", 0.3314, 0.161, 0.6182], ["Si", 0.4982, 0.4966, 0.6172], ["Si", 0.6619, 0.8277, 0.6158], ["Si", 0.5021, 0.0011, 0.6166], ["Si", 0.6653, 0.3323, 0.6176], ["Si", 0.8277, 0.6646, 0.6168], ["Si", 0.8309, 0.1608, 0.6186], ["C", 0.1628, 0.6643, 0.6027], ["C", 0.3303, 0.9949, 0.6034], ["C", 0.1658, 0.1666, 0.6044], ["C", 0.3336, 0.5008, 0.6029], ["C", 0.5005, 0.8349, 0.602], ["C", 0.4967, 0.329, 0.6034], ["C", 0.6631, 0.6626, 0.6022], ["C", 0.8314, 0.997, 0.6031], ["C", 0.6687, 0.167, 0.6031], ["C", 0.8319, 0.4997, 0.6028], ["C", 0.9978, 0.8328, 0.6041], ["C", 0.9984, 0.3296, 0.6043], ["Si", 0.1657, 0.6665, 0.5602], ["Si", 0.3326, 0.999, 0.5606], ["Si", 0.1666, 0.1668, 0.561], ["Si", 0.3333, 0.4998, 0.5604], ["Si", 0.5003, 0.8339, 0.5599], ["Si", 0.4991, 0.3323, 0.5607], ["Si", 0.6659, 0.6657, 0.56], ["Si", 0.8332, 0.9999, 0.5605], ["Si", 0.6674, 0.1668, 0.5605], ["Si", 0.833, 0.4999, 0.5603], ["Si", 0.9998, 0.8335, 0.5608], ["Si", 0.9995, 0.3324, 0.5608], ["C", 0.1667, 0.5, 0.5461], ["C", 0.3333, 0.8333, 0.5461], ["C", 0.1667, 1.0, 0.5461], ["C", 0.3333, 0.3333, 0.5461], ["C", 0.5, 0.6667, 0.5461], ["C", 0.5, 0.1667, 0.5461], ["C", 0.6667, 0.5, 0.5461], ["C", 0.8333, 0.8333, 0.5461], ["C", 0.6667, 1.0, 0.5461], ["C", 0.8333, 0.3333, 0.5461], ["C", 0.0, 0.6667, 0.5461], ["C", 0.0, 0.1667, 0.5461], ["Si", 0.1667, 0.5, 0.5035], ["Si", 0.3333, 0.8333, 0.5035], ["Si", 0.1667, 1.0, 0.5035], ["Si", 0.3333, 0.3333, 0.5035], ["Si", 0.5, 0.6667, 0.5035], ["Si", 0.5, 0.1667, 0.5035], ["Si", 0.6667, 0.5, 0.5035], ["Si", 0.8333, 0.8333, 0.5035], ["Si", 0.6667, 1.0, 0.5035], ["Si", 0.8333, 0.3333, 0.5035], ["Si", 0.0, 0.6667, 0.5035], ["Si", 0.0, 0.1667, 0.5035], ["C", 0.1667, 0.6667, 0.4893], ["C", 0.3333, 0.0, 0.4893], ["C", 0.1667, 0.1667, 0.4893], ["C", 0.3333, 0.5, 0.4893], ["C", 0.5, 0.8333, 0.4893], ["C", 0.5, 0.3333, 0.4893], ["C", 0.6667, 0.6667, 0.4893], ["C", 0.8333, 0.0, 0.4893], ["C", 0.6667, 0.1667, 0.4893], ["C", 0.8333, 0.5, 0.4893], ["C", 0.0, 0.8333, 0.4893], ["C", 0.0, 0.3333, 0.4893], ["Si", 0.1667, 0.6667, 0.4468], ["Si", 0.3333, 0.0, 0.4468], ["Si", 0.1667, 0.1667, 0.4468], ["Si", 0.3333, 0.5, 0.4468], ["Si", 0.5, 0.8333, 0.4468], ["Si", 0.5, 0.3333, 0.4468], ["Si", 0.6667, 0.6667, 0.4468], ["Si", 0.8333, 0.0, 0.4468], ["Si", 0.6667, 0.1667, 0.4468], ["Si", 0.8333, 0.5, 0.4468], ["Si", 0.0, 0.8333, 0.4468], ["Si", 0.0, 0.3333, 0.4468], ["C", 1.0, 0.5, 0.4328], ["C", 0.1667, 0.8333, 0.4328], ["C", 0.0, 0.0, 0.4328], ["C", 0.1667, 0.3333, 0.4328], ["C", 0.3333, 0.6667, 0.4328], ["C", 0.3333, 0.1667, 0.4328], ["C", 0.5, 0.5, 0.4328], ["C", 0.6667, 0.8333, 0.4328], ["C", 0.5, 1.0, 0.4328], ["C", 0.6667, 0.3333, 0.4328], ["C", 0.8333, 0.6667, 0.4328], ["C", 0.8333, 0.1667, 0.4328], ["Si", 1.0, 0.5, 0.3901], ["Si", 0.1667, 0.8333, 0.3901], ["Si", 0.0, 0.0, 0.3901], ["Si", 0.1667, 0.3333, 0.3901], ["Si", 0.3333, 0.6667, 0.3901], ["Si", 0.3333, 0.1667, 0.3901], ["Si", 0.5, 0.5, 0.3901], ["Si", 0.6667, 0.8333, 0.3901], ["Si", 0.5, 1.0, 0.3901], ["Si", 0.6667, 0.3333, 0.3901], ["Si", 0.8333, 0.6667, 0.3901], ["Si", 0.8333, 0.1667, 0.3901], ["C", 0.1667, 0.6667, 0.3759], ["C", 0.3333, 0.0, 0.3759], ["C", 0.1667, 0.1667, 0.3759], ["C", 0.3333, 0.5, 0.3759], ["C", 0.5, 0.8333, 0.3759], ["C", 0.5, 0.3333, 0.3759], ["C", 0.6667, 0.6667, 0.3759], ["C", 0.8333, 0.0, 0.3759], ["C", 0.6667, 0.1667, 0.3759], ["C", 0.8333, 0.5, 0.3759], ["C", 0.0, 0.8333, 0.3759], ["C", 0.0, 0.3333, 0.3759], ["H", 0.1667, 0.6667, 0.3519], ["H", 0.3333, 0.0, 0.3519], ["H", 0.1667, 0.1667, 0.3519], ["H", 0.3333, 0.5, 0.3519], ["H", 0.5, 0.8333, 0.3519], ["H", 0.5, 0.3333, 0.3519], ["H", 0.6667, 0.6667, 0.3519], ["H", 0.8333, 0.0, 0.3519], ["H", 0.6667, 0.1667, 0.3519], ["H", 0.8333, 0.5, 0.3519], ["H", 0.0, 0.8333, 0.3519], ["H", 0.0, 0.3333, 0.3519], ["Si", 0.0029, 0.5087, 0.9995], ["Si", 0.1702, 0.8361, 0.0005], ["Si", 0.0057, 0.0054, 0.9994], ["Si", 0.1653, 0.3397, 0.9999], ["Si", 0.337, 0.6688, 0.0017], ["Si", 0.3351, 0.1737, 0.9999], ["Si", 0.5042, 0.5037, 0.9982], ["Si", 0.6681, 0.8421, 0.9987], ["Si", 0.5, 0.0011, 0.9999], ["Si", 0.6706, 0.3356, 0.0005], ["Si", 0.8372, 0.6761, 0.9984], ["Si", 0.836, 0.1725, 0.9993], ["C", 0.1702, 0.6711, 0.0148], ["C", 0.3349, 0.0053, 0.0134], ["C", 0.1682, 0.1724, 0.0138], ["C", 0.3361, 0.5009, 0.0137], ["C", 0.5024, 0.8373, 0.0148], ["C", 0.5028, 0.3372, 0.0138], ["C", 0.6687, 0.6731, 0.0126], ["C", 0.8379, 0.0052, 0.0129], ["C", 0.6678, 0.1672, 0.0142], ["C", 0.835, 0.5071, 0.0133], ["C", 0.004, 0.8383, 0.0137], ["C", 0.0, 0.3392, 0.014], ["Si", 0.167, 0.6673, 0.0569], ["Si", 0.3337, 0.0011, 0.0565], ["Si", 0.1668, 0.1676, 0.0565], ["Si", 0.334, 0.4997, 0.0565], ["Si", 0.5008, 0.8342, 0.0569], ["Si", 0.5004, 0.3341, 0.0564], ["Si", 0.6669, 0.6677, 0.0558], ["Si", 0.8341, 0.0008, 0.0561], ["Si", 0.6669, 0.1665, 0.0566], ["Si", 0.8335, 0.5015, 0.0562], ["Si", 0.0004, 0.8339, 0.0564], ["Si", 0.9998, 0.3343, 0.0565], ["C", 0.1667, 0.5, 0.0707], ["C", 0.3333, 0.8333, 0.0707], ["C", 0.1667, 1.0, 0.0707], ["C", 0.3333, 0.3333, 0.0707], ["C", 0.5, 0.6667, 0.0707], ["C", 0.5, 0.1667, 0.0707], ["C", 0.6667, 0.5, 0.0707], ["C", 0.8333, 0.8333, 0.0707], ["C", 0.6667, 1.0, 0.0707], ["C", 0.8333, 0.3333, 0.0707], ["C", 0.0, 0.6667, 0.0707], ["C", 0.0, 0.1667, 0.0707], ["Si", 0.1667, 0.5, 0.1133], ["Si", 0.3333, 0.8333, 0.1133], ["Si", 0.1667, 1.0, 0.1133], ["Si", 0.3333, 0.3333, 0.1133], ["Si", 0.5, 0.6667, 0.1133], ["Si", 0.5, 0.1667, 0.1133], ["Si", 0.6667, 0.5, 0.1133], ["Si", 0.8333, 0.8333, 0.1133], ["Si", 0.6667, 1.0, 0.1133], ["Si", 0.8333, 0.3333, 0.1133], ["Si", 0.0, 0.6667, 0.1133], ["Si", 0.0, 0.1667, 0.1133], ["C", 0.1667, 0.6667, 0.1275], ["C", 0.3333, 0.0, 0.1275], ["C", 0.1667, 0.1667, 0.1275], ["C", 0.3333, 0.5, 0.1275], ["C", 0.5, 0.8333, 0.1275], ["C", 0.5, 0.3333, 0.1275], ["C", 0.6667, 0.6667, 0.1275], ["C", 0.8333, 0.0, 0.1275], ["C", 0.6667, 0.1667, 0.1275], ["C", 0.8333, 0.5, 0.1275], ["C", 0.0, 0.8333, 0.1275], ["C", 0.0, 0.3333, 0.1275], ["Si", 0.1667, 0.6667, 0.17], ["Si", 0.3333, 0.0, 0.17], ["Si", 0.1667, 0.1667, 0.17], ["Si", 0.3333, 0.5, 0.17], ["Si", 0.5, 0.8333, 0.17], ["Si", 0.5, 0.3333, 0.17], ["Si", 0.6667, 0.6667, 0.17], ["Si", 0.8333, 0.0, 0.17], ["Si", 0.6667, 0.1667, 0.17], ["Si", 0.8333, 0.5, 0.17], ["Si", 0.0, 0.8333, 0.17], ["Si", 0.0, 0.3333, 0.17], ["C", 1.0, 0.5, 0.1841], ["C", 0.1667, 0.8333, 0.1841], ["C", 0.0, 0.0, 0.1841], ["C", 0.1667, 0.3333, 0.1841], ["C", 0.3333, 0.6667, 0.1841], ["C", 0.3333, 0.1667, 0.1841], ["C", 0.5, 0.5, 0.1841], ["C", 0.6667, 0.8333, 0.1841], ["C", 0.5, 1.0, 0.1841], ["C", 0.6667, 0.3333, 0.1841], ["C", 0.8333, 0.6667, 0.1841], ["C", 0.8333, 0.1667, 0.1841], ["Si", 1.0, 0.5, 0.2267], ["Si", 0.1667, 0.8333, 0.2267], ["Si", 0.0, 0.0, 0.2267], ["Si", 0.1667, 0.3333, 0.2267], ["Si", 0.3333, 0.6667, 0.2267], ["Si", 0.3333, 0.1667, 0.2267], ["Si", 0.5, 0.5, 0.2267], ["Si", 0.6667, 0.8333, 0.2267], ["Si", 0.5, 1.0, 0.2267], ["Si", 0.6667, 0.3333, 0.2267], ["Si", 0.8333, 0.6667, 0.2267], ["Si", 0.8333, 0.1667, 0.2267], ["C", 0.1667, 0.6667, 0.2409], ["C", 0.3333, 0.0, 0.2409], ["C", 0.1667, 0.1667, 0.2409], ["C", 0.3333, 0.5, 0.2409], ["C", 0.5, 0.8333, 0.2409], ["C", 0.5, 0.3333, 0.2409], ["C", 0.6667, 0.6667, 0.2409], ["C", 0.8333, 0.0, 0.2409], ["C", 0.6667, 0.1667, 0.2409], ["C", 0.8333, 0.5, 0.2409], ["C", 0.0, 0.8333, 0.2409], ["C", 0.0, 0.3333, 0.2409], ["H", 0.1667, 0.6667, 0.265], ["H", 0.3333, 0.0, 0.265], ["H", 0.1667, 0.1667, 0.265], ["H", 0.3333, 0.5, 0.265], ["H", 0.5, 0.8333, 0.265], ["H", 0.5, 0.3333, 0.265], ["H", 0.6667, 0.6667, 0.265], ["H", 0.8333, 0.0, 0.265], ["H", 0.6667, 0.1667, 0.265], ["H", 0.8333, 0.5, 0.265], ["H", 0.0, 0.8333, 0.265], ["H", 0.0, 0.3333, 0.265], ["O", 0.7581, 0.9395, 0.9048], ["O", 0.6616, 0.4902, 0.9109], ["O", 0.9943, 0.495, 0.6543], ["O", 0.5062, 0.152, 0.91], ["O", 0.3498, 0.6881, 0.7607], ["O", 0.0364, 0.803, 0.756], ["O", 0.3322, 0.1886, 0.9623], ["O", 0.5833, 0.2223, 0.7722], ["O", 0.5162, 0.1101, 0.7111], ["Zr", 0.5366, 0.8298, 0.8653], ["O", 0.803, 0.2023, 0.9031], ["Zr", 0.5271, 0.9016, 0.7464], ["O", 0.8468, 0.2108, 0.7887], ["O", 0.1916, 0.8464, 0.9041], ["O", 0.3209, 0.1403, 0.6551], ["Zr", 0.1892, 0.7348, 0.7475], ["Zr", 0.5269, 0.3172, 0.9339], ["O", 0.1559, 0.3566, 0.7791], ["Zr", 0.31, 0.7803, 0.9345], ["O", 0.6495, 0.7899, 0.8309], ["O", 0.0276, 0.0119, 0.9615], ["Y", 0.3209, 0.0726, 0.8808], ["O", 0.6431, 0.5065, 0.8468], ["O", 0.4874, 0.3662, 0.7211], ["Zr", 0.3448, 0.9683, 0.6826], ["Zr", 0.6495, 0.6154, 0.8114], ["O", 0.9493, 0.5113, 0.8863], ["Zr", 0.1733, 0.2025, 0.9336], ["O", 0.5241, 0.6597, 0.8891], ["Y", 0.1592, 0.6993, 0.8664], ["Zr", 0.6147, 0.549, 0.6923], ["O", 0.3492, 0.2994, 0.9057], ["Y", 0.7188, 0.227, 0.6883], ["O", 0.2994, 0.2199, 0.7715], ["O", 0.6713, 0.3366, 0.6538], ["Zr", 0.8904, 0.1018, 0.8785], ["O", 0.1748, 0.8347, 0.9628], ["Zr", 0.7943, 0.3492, 0.7709], ["Zr", 0.9749, 0.6912, 0.7984], ["O", 0.7831, 0.7715, 0.71], ["Zr", 0.9529, 0.6185, 0.6807], ["O", 0.3365, 0.6862, 0.6516], ["O", 0.5159, 0.5017, 0.9612], ["Y", 0.3679, 0.4465, 0.7488], ["O", 0.505, 0.4954, 0.654], ["Zr", 0.4139, 0.1683, 0.7426], ["Zr", 0.3816, 0.978, 0.8095], ["Y", 0.2581, 0.5551, 0.6884], ["O", 0.7738, 0.5158, 0.7916], ["O", 0.6684, 0.3236, 0.9641], ["Zr", 0.8896, 0.879, 0.7495], ["O", 0.966, 0.0587, 0.7186], ["O", 0.7146, 0.0382, 0.8502], ["O", 0.0835, 0.2785, 0.9006], ["O", 0.5071, 0.0138, 0.6535], ["O", 0.8517, 0.7075, 0.9615], ["O", 0.1037, 0.0322, 0.9048], ["Zr", 0.0281, 0.8512, 0.9319], ["O", 0.9835, 0.0664, 0.7777], ["O", 0.4913, 0.9857, 0.9628], ["O", 0.8623, 0.2979, 0.7318], ["O", 0.4689, 0.5987, 0.7104], ["O", 0.9884, 0.0054, 0.6559], ["Zr", 0.7936, 0.9455, 0.6835], ["O", 0.2377, 0.3671, 0.8362], ["Zr", 0.1696, 0.195, 0.81], ["O", 0.2177, 0.5984, 0.9072], ["O", 0.8209, 0.6627, 0.6541], ["O", 0.6669, 0.8589, 0.9618], ["O", 0.1709, 0.3441, 0.7187], ["Y", 0.2633, 0.5643, 0.8041], ["O", 0.2853, 0.0962, 0.8289], ["O", 0.7034, 0.8849, 0.7636], ["O", 0.3416, 0.669, 0.9653], ["Y", 0.6626, 0.6946, 0.9291], ["O", 0.1818, 0.3508, 0.6556], ["Y", 0.3108, 0.4707, 0.8807], ["O", 0.3536, 0.9517, 0.7614], ["O", 0.8229, 0.1409, 0.6563], ["O", 0.1516, 0.3368, 0.9627], ["O", 0.8445, 0.7873, 0.7939], ["O", 0.2448, 0.0442, 0.7116], ["Zr", 0.8046, 0.5706, 0.8768], ["O", 0.7797, 0.4984, 0.705], ["O", 0.2075, 0.7737, 0.8074], ["O", 0.9678, 0.6967, 0.8435], ["Zr", 0.6657, 0.0436, 0.9319], ["O", 0.8712, 0.752, 0.9016], ["O", 0.675, 0.9908, 0.711], ["Zr", 0.0, 0.232, 0.7485], ["O", 0.3533, 0.8204, 0.7121], ["O", 0.1529, 0.8196, 0.6563], ["Y", 0.9882, 0.3997, 0.9251], ["O", 0.9723, 0.0839, 0.8361], ["O", 0.3926, 0.9306, 0.8539], ["Y", 0.1674, 0.1717, 0.6851], ["O", 0.0327, 0.5507, 0.7758], ["O", 0.333, 0.6561, 0.8494], ["O", 0.8306, 0.1741, 0.9622], ["O", 0.5547, 0.9585, 0.796], ["O", 0.0941, 0.6143, 0.711], ["O", 0.4865, 0.8804, 0.9083], ["Zr", 0.7761, 0.9952, 0.8074], ["O", 0.6604, 0.8179, 0.6526], ["O", 0.4615, 0.5432, 0.7923], ["O", 0.0095, 0.5243, 0.9635]]}, "structure_after_r2scan": {"lattice_angstrom": [[9.228, 5.328, 0.0], [-9.228, 5.328, 0.0], [0.0, 0.0, 44.427]], "sites_fractional": [["Si", 0.9961, 0.4951, 0.6163], ["Si", 0.1612, 0.827, 0.6178], ["Si", 0.9963, 0.9984, 0.618], ["Si", 0.1689, 0.336, 0.6183], ["Si", 0.3331, 0.6694, 0.6159], ["Si", 0.3312, 0.1598, 0.6179], ["Si", 0.4974, 0.4958, 0.617], ["Si", 0.6619, 0.8268, 0.6157], ["Si", 0.502, 0.0001, 0.6162], ["Si", 0.6642, 0.3315, 0.6175], ["Si", 0.8272, 0.6628, 0.6167], ["Si", 0.8302, 0.1597, 0.6184], ["C", 0.1622, 0.6631, 0.6026], ["C", 0.33, 0.9939, 0.6033], ["C", 0.1654, 0.1654, 0.6043], ["C", 0.3331, 0.5004, 0.603], ["C", 0.5003, 0.8337, 0.602], ["C", 0.4962, 0.3284, 0.6033], ["C", 0.663, 0.6618, 0.6022], ["C", 0.8307, 0.996, 0.603], ["C", 0.6682, 0.1666, 0.603], ["C", 0.8312, 0.4984, 0.6027], ["C", 0.9969, 0.8316, 0.6041], ["C", 0.9979, 0.3286, 0.6042], ["Si", 0.1656, 0.6662, 0.5602], ["Si", 0.3324, 0.9986, 0.5605], ["Si", 0.1665, 0.1666, 0.561], ["Si", 0.3333, 0.4998, 0.5604], ["Si", 0.5003, 0.8336, 0.5599], ["Si", 0.499, 0.3321, 0.5606], ["Si", 0.6659, 0.6655, 0.56], ["Si", 0.833, 0.9996, 0.5604], ["Si", 0.6674, 0.1668, 0.5605], ["Si", 0.8328, 0.4997, 0.5603], ["Si", 0.9996, 0.8332, 0.5607], ["Si", 0.9994, 0.3321, 0.5608], ["C", 0.1667, 0.5, 0.5461], ["C", 0.3333, 0.8333, 0.5461], ["C", 0.1667, 1.0, 0.5461], ["C", 0.3333, 0.3333, 0.5461], ["C", 0.5, 0.6667, 0.5461], ["C", 0.5, 0.1667, 0.5461], ["C", 0.6667, 0.5, 0.5461], ["C", 0.8333, 0.8333, 0.5461], ["C", 0.6667, 1.0, 0.5461], ["C", 0.8333, 0.3333, 0.5461], ["C", 0.0, 0.6667, 0.5461], ["C", 0.0, 0.1667, 0.5461], ["Si", 0.1667, 0.5, 0.5035], ["Si", 0.3333, 0.8333, 0.5035], ["Si", 0.1667, 1.0, 0.5035], ["Si", 0.3333, 0.3333, 0.5035], ["Si", 0.5, 0.6667, 0.5035], ["Si", 0.5, 0.1667, 0.5035], ["Si", 0.6667, 0.5, 0.5035], ["Si", 0.8333, 0.8333, 0.5035], ["Si", 0.6667, 1.0, 0.5035], ["Si", 0.8333, 0.3333, 0.5035], ["Si", 0.0, 0.6667, 0.5035], ["Si", 0.0, 0.1667, 0.5035], ["C", 0.1667, 0.6667, 0.4893], ["C", 0.3333, 0.0, 0.4893], ["C", 0.1667, 0.1667, 0.4893], ["C", 0.3333, 0.5, 0.4893], ["C", 0.5, 0.8333, 0.4893], ["C", 0.5, 0.3333, 0.4893], ["C", 0.6667, 0.6667, 0.4893], ["C", 0.8333, 0.0, 0.4893], ["C", 0.6667, 0.1667, 0.4893], ["C", 0.8333, 0.5, 0.4893], ["C", 0.0, 0.8333, 0.4893], ["C", 0.0, 0.3333, 0.4893], ["Si", 0.1667, 0.6667, 0.4468], ["Si", 0.3333, 0.0, 0.4468], ["Si", 0.1667, 0.1667, 0.4468], ["Si", 0.3333, 0.5, 0.4468], ["Si", 0.5, 0.8333, 0.4468], ["Si", 0.5, 0.3333, 0.4468], ["Si", 0.6667, 0.6667, 0.4468], ["Si", 0.8333, 0.0, 0.4468], ["Si", 0.6667, 0.1667, 0.4468], ["Si", 0.8333, 0.5, 0.4468], ["Si", 0.0, 0.8333, 0.4468], ["Si", 0.0, 0.3333, 0.4468], ["C", 1.0, 0.5, 0.4328], ["C", 0.1667, 0.8333, 0.4328], ["C", 0.0, 0.0, 0.4328], ["C", 0.1667, 0.3333, 0.4328], ["C", 0.3333, 0.6667, 0.4328], ["C", 0.3333, 0.1667, 0.4328], ["C", 0.5, 0.5, 0.4328], ["C", 0.6667, 0.8333, 0.4328], ["C", 0.5, 1.0, 0.4328], ["C", 0.6667, 0.3333, 0.4328], ["C", 0.8333, 0.6667, 0.4328], ["C", 0.8333, 0.1667, 0.4328], ["Si", 1.0, 0.5, 0.3901], ["Si", 0.1667, 0.8333, 0.3901], ["Si", 0.0, 0.0, 0.3901], ["Si", 0.1667, 0.3333, 0.3901], ["Si", 0.3333, 0.6667, 0.3901], ["Si", 0.3333, 0.1667, 0.3901], ["Si", 0.5, 0.5, 0.3901], ["Si", 0.6667, 0.8333, 0.3901], ["Si", 0.5, 1.0, 0.3901], ["Si", 0.6667, 0.3333, 0.3901], ["Si", 0.8333, 0.6667, 0.3901], ["Si", 0.8333, 0.1667, 0.3901], ["C", 0.1667, 0.6667, 0.3759], ["C", 0.3333, 0.0, 0.3759], ["C", 0.1667, 0.1667, 0.3759], ["C", 0.3333, 0.5, 0.3759], ["C", 0.5, 0.8333, 0.3759], ["C", 0.5, 0.3333, 0.3759], ["C", 0.6667, 0.6667, 0.3759], ["C", 0.8333, 0.0, 0.3759], ["C", 0.6667, 0.1667, 0.3759], ["C", 0.8333, 0.5, 0.3759], ["C", 0.0, 0.8333, 0.3759], ["C", 0.0, 0.3333, 0.3759], ["H", 0.1667, 0.6667, 0.3519], ["H", 0.3333, 0.0, 0.3519], ["H", 0.1667, 0.1667, 0.3519], ["H", 0.3333, 0.5, 0.3519], ["H", 0.5, 0.8333, 0.3519], ["H", 0.5, 0.3333, 0.3519], ["H", 0.6667, 0.6667, 0.3519], ["H", 0.8333, 0.0, 0.3519], ["H", 0.6667, 0.1667, 0.3519], ["H", 0.8333, 0.5, 0.3519], ["H", 0.0, 0.8333, 0.3519], ["H", 0.0, 0.3333, 0.3519], ["Si", 0.0018, 0.5063, 0.9994], ["Si", 0.1696, 0.834, 0.0006], ["Si", 0.0045, 0.0027, 0.9997], ["Si", 0.1643, 0.3375, 0.9999], ["Si", 0.3361, 0.6668, 0.0016], ["Si", 0.3341, 0.1716, 1.0], ["Si", 0.5033, 0.5012, 0.9982], ["Si", 0.6674, 0.8386, 0.9992], ["Si", 0.4998, 0.999, 0.9998], ["Si", 0.6694, 0.3333, 0.0003], ["Si", 0.8363, 0.6734, 0.9986], ["Si", 0.8354, 0.1703, 0.9998], ["C", 0.1695, 0.6691, 0.0147], ["C", 0.3347, 0.0036, 0.0132], ["C", 0.1673, 0.1705, 0.0138], ["C", 0.3354, 0.4993, 0.0136], ["C", 0.5017, 0.8352, 0.0147], ["C", 0.5021, 0.3352, 0.0138], ["C", 0.668, 0.6706, 0.0126], ["C", 0.837, 0.0028, 0.0131], ["C", 0.6671, 0.1657, 0.0141], ["C", 0.8339, 0.5046, 0.0132], ["C", 0.0034, 0.8361, 0.0138], ["C", 0.9996, 0.3375, 0.014], ["Si", 0.1668, 0.6669, 0.0568], ["Si", 0.3337, 0.0007, 0.0564], ["Si", 0.1666, 0.1673, 0.0565], ["Si", 0.3338, 0.4994, 0.0564], ["Si", 0.5006, 0.8338, 0.0568], ["Si", 0.5002, 0.3338, 0.0564], ["Si", 0.6666, 0.6671, 0.0559], ["Si", 0.834, 0.0003, 0.0562], ["Si", 0.6666, 0.1661, 0.0565], ["Si", 0.8333, 0.501, 0.0561], ["Si", 0.0004, 0.8335, 0.0565], ["Si", 0.9997, 0.334, 0.0565], ["C", 0.1667, 0.5, 0.0707], ["C", 0.3333, 0.8333, 0.0707], ["C", 0.1667, 1.0, 0.0707], ["C", 0.3333, 0.3333, 0.0707], ["C", 0.5, 0.6667, 0.0707], ["C", 0.5, 0.1667, 0.0707], ["C", 0.6667, 0.5, 0.0707], ["C", 0.8333, 0.8333, 0.0707], ["C", 0.6667, 1.0, 0.0707], ["C", 0.8333, 0.3333, 0.0707], ["C", 0.0, 0.6667, 0.0707], ["C", 0.0, 0.1667, 0.0707], ["Si", 0.1667, 0.5, 0.1133], ["Si", 0.3333, 0.8333, 0.1133], ["Si", 0.1667, 1.0, 0.1133], ["Si", 0.3333, 0.3333, 0.1133], ["Si", 0.5, 0.6667, 0.1133], ["Si", 0.5, 0.1667, 0.1133], ["Si", 0.6667, 0.5, 0.1133], ["Si", 0.8333, 0.8333, 0.1133], ["Si", 0.6667, 1.0, 0.1133], ["Si", 0.8333, 0.3333, 0.1133], ["Si", 0.0, 0.6667, 0.1133], ["Si", 0.0, 0.1667, 0.1133], ["C", 0.1667, 0.6667, 0.1275], ["C", 0.3333, 0.0, 0.1275], ["C", 0.1667, 0.1667, 0.1275], ["C", 0.3333, 0.5, 0.1275], ["C", 0.5, 0.8333, 0.1275], ["C", 0.5, 0.3333, 0.1275], ["C", 0.6667, 0.6667, 0.1275], ["C", 0.8333, 0.0, 0.1275], ["C", 0.6667, 0.1667, 0.1275], ["C", 0.8333, 0.5, 0.1275], ["C", 0.0, 0.8333, 0.1275], ["C", 0.0, 0.3333, 0.1275], ["Si", 0.1667, 0.6667, 0.17], ["Si", 0.3333, 0.0, 0.17], ["Si", 0.1667, 0.1667, 0.17], ["Si", 0.3333, 0.5, 0.17], ["Si", 0.5, 0.8333, 0.17], ["Si", 0.5, 0.3333, 0.17], ["Si", 0.6667, 0.6667, 0.17], ["Si", 0.8333, 0.0, 0.17], ["Si", 0.6667, 0.1667, 0.17], ["Si", 0.8333, 0.5, 0.17], ["Si", 0.0, 0.8333, 0.17], ["Si", 0.0, 0.3333, 0.17], ["C", 1.0, 0.5, 0.1841], ["C", 0.1667, 0.8333, 0.1841], ["C", 0.0, 0.0, 0.1841], ["C", 0.1667, 0.3333, 0.1841], ["C", 0.3333, 0.6667, 0.1841], ["C", 0.3333, 0.1667, 0.1841], ["C", 0.5, 0.5, 0.1841], ["C", 0.6667, 0.8333, 0.1841], ["C", 0.5, 1.0, 0.1841], ["C", 0.6667, 0.3333, 0.1841], ["C", 0.8333, 0.6667, 0.1841], ["C", 0.8333, 0.1667, 0.1841], ["Si", 1.0, 0.5, 0.2267], ["Si", 0.1667, 0.8333, 0.2267], ["Si", 0.0, 0.0, 0.2267], ["Si", 0.1667, 0.3333, 0.2267], ["Si", 0.3333, 0.6667, 0.2267], ["Si", 0.3333, 0.1667, 0.2267], ["Si", 0.5, 0.5, 0.2267], ["Si", 0.6667, 0.8333, 0.2267], ["Si", 0.5, 1.0, 0.2267], ["Si", 0.6667, 0.3333, 0.2267], ["Si", 0.8333, 0.6667, 0.2267], ["Si", 0.8333, 0.1667, 0.2267], ["C", 0.1667, 0.6667, 0.2409], ["C", 0.3333, 0.0, 0.2409], ["C", 0.1667, 0.1667, 0.2409], ["C", 0.3333, 0.5, 0.2409], ["C", 0.5, 0.8333, 0.2409], ["C", 0.5, 0.3333, 0.2409], ["C", 0.6667, 0.6667, 0.2409], ["C", 0.8333, 0.0, 0.2409], ["C", 0.6667, 0.1667, 0.2409], ["C", 0.8333, 0.5, 0.2409], ["C", 0.0, 0.8333, 0.2409], ["C", 0.0, 0.3333, 0.2409], ["H", 0.1667, 0.6667, 0.265], ["H", 0.3333, 0.0, 0.265], ["H", 0.1667, 0.1667, 0.265], ["H", 0.3333, 0.5, 0.265], ["H", 0.5, 0.8333, 0.265], ["H", 0.5, 0.3333, 0.265], ["H", 0.6667, 0.6667, 0.265], ["H", 0.8333, 0.0, 0.265], ["H", 0.6667, 0.1667, 0.265], ["H", 0.8333, 0.5, 0.265], ["H", 0.0, 0.8333, 0.265], ["H", 0.0, 0.3333, 0.265], ["O", 0.7645, 0.929, 0.9055], ["O", 0.6575, 0.4811, 0.9104], ["O", 0.9912, 0.493, 0.654], ["O", 0.4933, 0.1459, 0.9086], ["O", 0.3516, 0.6837, 0.7608], ["O", 0.0372, 0.7971, 0.7554], ["O", 0.3297, 0.1848, 0.9624], ["O", 0.5898, 0.2205, 0.7683], ["O", 0.5149, 0.1066, 0.7095], ["Zr", 0.533, 0.8214, 0.8648], ["O", 0.7981, 0.1872, 0.9039], ["Zr", 0.5295, 0.8995, 0.7466], ["O", 0.8474, 0.2063, 0.7877], ["O", 0.1875, 0.8382, 0.9041], ["O", 0.3206, 0.1362, 0.6547], ["Zr", 0.1921, 0.7316, 0.7471], ["Zr", 0.522, 0.3088, 0.9338], ["O", 0.1582, 0.351, 0.7786], ["Zr", 0.3105, 0.7784, 0.9343], ["O", 0.6455, 0.7827, 0.83], ["O", 0.0254, 0.0069, 0.9618], ["Y", 0.312, 0.0643, 0.8802], ["O", 0.6407, 0.5002, 0.8469], ["O", 0.4843, 0.3584, 0.7194], ["Zr", 0.3461, 0.9627, 0.6817], ["Zr", 0.65, 0.609, 0.8114], ["O", 0.9452, 0.4967, 0.886], ["Zr", 0.1697, 0.1967, 0.9341], ["O", 0.5228, 0.6534, 0.8889], ["Y", 0.1551, 0.6888, 0.8668], ["Zr", 0.6177, 0.5443, 0.6911], ["O", 0.3447, 0.2955, 0.9062], ["Y", 0.7202, 0.2277, 0.6876], ["O", 0.301, 0.2146, 0.771], ["O", 0.6677, 0.3359, 0.6538], ["Zr", 0.8896, 0.0928, 0.8786], ["O", 0.1738, 0.8313, 0.9627], ["Zr", 0.7991, 0.3473, 0.7693], ["Zr", 0.9745, 0.6832, 0.7978], ["O", 0.7857, 0.7692, 0.7096], ["Zr", 0.9577, 0.6198, 0.6807], ["O", 0.3348, 0.6874, 0.6517], ["O", 0.515, 0.4981, 0.9612], ["Y", 0.3716, 0.4424, 0.7481], ["O", 0.5012, 0.4943, 0.6539], ["Zr", 0.4122, 0.1619, 0.7414], ["Zr", 0.3774, 0.969, 0.8097], ["Y", 0.2639, 0.5517, 0.6878], ["O", 0.7741, 0.5074, 0.7917], ["O", 0.6656, 0.3199, 0.9638], ["Zr", 0.891, 0.8738, 0.7492], ["O", 0.9674, 0.0555, 0.7181], ["O", 0.7125, 0.0279, 0.8507], ["O", 0.0797, 0.2712, 0.9007], ["O", 0.5089, 0.0119, 0.653], ["O", 0.8494, 0.7031, 0.9616], ["O", 0.1, 0.0251, 0.9051], ["Zr", 0.0248, 0.8441, 0.9324], ["O", 0.9847, 0.0611, 0.7772], ["O", 0.4933, 0.9824, 0.9625], ["O", 0.8688, 0.2957, 0.7304], ["O", 0.4742, 0.5959, 0.7101], ["O", 0.988, 0.0041, 0.6557], ["Zr", 0.7942, 0.9441, 0.6831], ["O", 0.2371, 0.3596, 0.836], ["Zr", 0.1688, 0.1893, 0.8091], ["O", 0.2171, 0.5939, 0.9073], ["O", 0.82, 0.6576, 0.6542], ["O", 0.6674, 0.8525, 0.962], ["O", 0.1749, 0.3401, 0.7183], ["Y", 0.2656, 0.5573, 0.8036], ["O", 0.2805, 0.0862, 0.828], ["O", 0.7041, 0.8797, 0.764], ["O", 0.3408, 0.6672, 0.965], ["Y", 0.6608, 0.6846, 0.929], ["O", 0.1811, 0.3475, 0.6554], ["Y", 0.3081, 0.4637, 0.8808], ["O", 0.3543, 0.9477, 0.7614], ["O", 0.8224, 0.1399, 0.6561], ["O", 0.1492, 0.3326, 0.9627], ["O", 0.8444, 0.7783, 0.7931], ["O", 0.2422, 0.0346, 0.7109], ["Zr", 0.8025, 0.5593, 0.8768], ["O", 0.7833, 0.4969, 0.7052], ["O", 0.2061, 0.7651, 0.8069], ["O", 0.9653, 0.683, 0.8432], ["Zr", 0.6709, 0.0268, 0.9334], ["O", 0.8713, 0.74, 0.9016], ["O", 0.6762, 0.9876, 0.7114], ["Zr", 0.0025, 0.2275, 0.7475], ["O", 0.3578, 0.8187, 0.7124], ["O", 0.1512, 0.8164, 0.656], ["Y", 0.9826, 0.3889, 0.9259], ["O", 0.971, 0.0806, 0.8357], ["O", 0.3883, 0.9209, 0.8538], ["Y", 0.1699, 0.1686, 0.6844], ["O", 0.033, 0.5452, 0.7749], ["O", 0.33, 0.6475, 0.8493], ["O", 0.8314, 0.1702, 0.9626], ["O", 0.557, 0.9599, 0.7959], ["O", 0.1, 0.6125, 0.7102], ["O", 0.4893, 0.8753, 0.9083], ["Zr", 0.7746, 0.9926, 0.8071], ["O", 0.6613, 0.8172, 0.6525], ["O", 0.4626, 0.5354, 0.7919], ["O", 0.0072, 0.5197, 0.9633]]}, "definitions": "The barrier for holes is the channel's valence edge less the insulator's, and that for electrons is the insulator's conduction edge less the channel's. By our own rule, the glass's valence edge passes over one filled level for every 20 anions, which in oxides usually puts it 0.2 to 0.7 eV under the highest, and with nitrogen can put it further. Its conduction edge passes over up to as many empty levels that are spread over fewer than ten atoms.", "notes_on_the_results": {"known_limit": "Against 12 measured cases on GaN and SiC, ten of this method's conduction edges were within about 0.8 eV, as often high as low. MgO's was about 3 eV too low, and that of an oxide of Al and Ti 1.5 eV too high. So a change in the barrier for electrons between insulators was no better than predicting none. "}, "run_times": ["r²SCAN and HSE06 on the channel's crystal (8 atoms): 8 s on 16 vCPUs (Intel Xeon).", "melt, quench and vibrations of the glass with PET-MAD, 6 runs (97 atoms): 1,928 to 1,986 s each on 4 vCPUs (AMD EPYC).", "r²SCAN relaxation of the glass in the DFT code, 6 runs (97 atoms): 87 to 364 s each on 16 vCPUs (AMD EPYC, Intel Xeon).", "levels of the glass in the DFT code, once with HSE06 and twice with dielectric-dependent PBE0, 6 runs (97 atoms): 186 to 723 s each on 16 vCPUs (AMD EPYC, Intel Xeon).", "melt and quench of the insulator on the channel with PET-MAD, 10 runs (274 atoms): 1,029 to 2,319 s each on 16 vCPUs (AMD EPYC, Intel Xeon).", "r²SCAN relaxation of the stack in the DFT code, 10 runs (370 atoms): 165 to 379 s each on 16 vCPUs (AMD EPYC, Intel Xeon)."]}